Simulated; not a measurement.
{"formula": "Sr8AgBi5", "space_group": "I-4", "property": "band gap", "method": {"name": "HSE06, without phonons or spin–orbit coupling, but for the values that name the coupling", "program": "dft", "known_error": "In our tests on 56 compounds of Tl, Pb or Bi, HSE06 without spin–orbit coupling missed the measured gap by 0.5 eV on average, and was usually too wide."}, "notes": ["HSE06's band edges were sought on its k-mesh, at points where the ground state's bands lie at or near their edges, and where its own levels pointed to a narrower gap. So a place that symmetry doesn't fix is usually taken from those bands, and is only rough.", "The change that spin–orbit coupling makes to the gap is from HSE06 made self-consistent with it.", "In our tests on 16 gaps under 4 eV, HSE06 with the coupling was 0.2 eV narrower than measured on average, and it can be 1 eV narrower in an ionic crystal.", "Coordinates of k are in the reciprocal axes of the conventional cell."], "structure": {"cell": {"a": 10.087, "c": 10.084}, "sites": [["Sr", "8g", 0.0722, 0.3292, 0.9505], ["Sr", "8g", 0.0755, 0.183, 0.3145], ["Ag", "2a", 0, 0, 0], ["Bi", "2c", 0, 0.5, 0.25], ["Bi", "8g", 0.1315, 0.2507, 0.6324]], "relaxed_in": "r²SCAN+rVV10", "starting_structure": "a calculated one from the Alexandria database"}, "values": {"band_gap_eV": 1.12, "gap_type": "indirect", "valence_top_at": "Γ", "conduction_bottom_at": "near k = (0.54, 0, 0.33)", "least_direct_gap_eV": 1.3, "least_direct_gap_at": "near k = (0.44, 0, 0.11)", "band_gap_with_spin_orbit_eV": 0.78, "least_direct_gap_with_spin_orbit_eV": 0.92}, "ground_state": {"method": "r²SCAN+rVV10", "program": "dft", "energy_above_hull_meV_per_atom": 19, "band_gap_eV": 0.93, "band_gap_with_spin_orbit_eV": 0.64, "magnetic_order": "none"}, "run_times": {"this_property": ["HSE06 single point with band energies, 2 runs (14 atoms): 29 s (2×2×2 k-mesh, bands at 4 k-points) and 60 s (3×3×3 k-mesh, bands at 7 k-points) on 16 vCPUs (Intel Xeon).", "HSE06+SOC single point with band energies (14 atoms, 2×2×2 k-mesh, bands at 4 k-points): 2.4 min on 32 vCPUs (Intel Xeon).", "Together these used 99 vCPU-minutes."]}}